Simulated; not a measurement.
{"series": "cyclo[CCCHCHCH]*, on the clean faces of conductors", "what_changes": "the face", "about": "These values are gathered from the members' own records, and the series may have further members that aren't given here. A pair of members is compared in the methods that have both. The methods disagree on it if two put it in opposite orders, each by more than any stated margin, and it's otherwise too close to tell if one is within that margin. Signs are counted likewise. A percentage is null where the mean size is within the margin. Agreement between methods doesn't show that they're right.", "quantities": [{"quantity": "the energy of 5 CH4(g) → cyclo[CCCHCHCH]* + 8.5 H2(g), in eV", "methods_and_checks": ["Plane-wave PAW DFT. rev-vdW-DF2 made the structures and vibrations, from starts that learned potentials proposed, and r²SCAN+rVV10, optB88-vdW and RPBE are single points on those structures. optB88-vdW is close kin to rev-vdW-DF2, so their agreement shows little, and RPBE has no dispersion, so it binds large fragments too weakly. A star marks what is adsorbed. Each fragment is alone in its cell on a clean face, where a film that grows is crowded and rough. Energies are electronic, with no zero-point energy unless they say so. Against 9 binding energies of H, O and small molecules on Ru, Rh and Ir, derived from measurements, the mean absolute error was 0.33 eV (29% of the mean size) in rev-vdW-DF2, 0.49 (43%) in r²SCAN+rVV10, 0.33 (29%) in optB88-vdW and 0.29 (25%) in RPBE. In rev-vdW-DF2, all of them were too strong. RPBE's error is mostly that of NH₃ and two alkanes, which it binds too weakly or not at all. In rev-vdW-DF2, 7 differences between them of over 0.2 eV (0.61 on average) were 25% off, and 100% had the right sign. So rev-vdW-DF2 missed our pass mark (0.2 eV and 25%, with differences under 50% off and 85% right in sign). Trends between faces are barely tested. No measured case had a halogen, a precursor or a large ligand, or was on Mo or a compound."], "members": [{"member": "Al₃Sc(111)", "rev-vdW-DF2": 5.21, "r²SCAN+rVV10": 6.0, "optB88-vdW": 5.13, "RPBE": 6.77}, {"member": "Al₃Ta(110)", "rev-vdW-DF2": 6.23, "r²SCAN+rVV10": 7.05, "optB88-vdW": 6.2, "RPBE": 7.65}, {"member": "Al₃Ti(110)", "rev-vdW-DF2": 5.84, "r²SCAN+rVV10": 6.63, "optB88-vdW": 5.79, "RPBE": 7.27}, {"member": "C49-TiSi₂(021)", "rev-vdW-DF2": 5.46, "r²SCAN+rVV10": 6.23, "optB88-vdW": 5.53, "RPBE": 7.15}, {"member": "C54-TiSi₂(131)", "rev-vdW-DF2": 4.47, "r²SCAN+rVV10": 5.2, "optB88-vdW": 4.48, "RPBE": 6.14}, {"member": "CoAl(110)", "rev-vdW-DF2": 5.87, "r²SCAN+rVV10": 6.5, "optB88-vdW": 5.86, "RPBE": 7.27}, {"member": "CoSi(100)", "rev-vdW-DF2": 6.13, "r²SCAN+rVV10": 6.79, "optB88-vdW": 6.26, "RPBE": 7.82}, {"member": "CoSi₂(110)", "note": "It moves an atom of the slab by 0.76 Å, so it doesn't simply lie on the face as that was cut.", "rev-vdW-DF2": 5.42, "r²SCAN+rVV10": 6.07, "optB88-vdW": 5.32, "RPBE": 6.99}, {"member": "CoSi₂(111)", "rev-vdW-DF2": 6.08, "r²SCAN+rVV10": 6.77, "optB88-vdW": 6.08, "RPBE": 7.52}, {"member": "CsCl-type RuSi(110)", "rev-vdW-DF2": 6.57, "r²SCAN+rVV10": 7.32, "optB88-vdW": 6.58, "RPBE": 7.97}, {"member": "D0₂₃-ZrAl₃(110)", "rev-vdW-DF2": 5.69, "r²SCAN+rVV10": 6.51, "optB88-vdW": 5.65, "RPBE": 7.11}, {"member": "Ir(100)", "rev-vdW-DF2": 4.65, "r²SCAN+rVV10": 5.17, "optB88-vdW": 4.77, "RPBE": 6.35}, {"member": "IrAl(110)", "rev-vdW-DF2": 6.01, "r²SCAN+rVV10": 6.7, "optB88-vdW": 6.02, "RPBE": 7.41}, {"member": "Mo(110)", "rev-vdW-DF2": 4.07, "r²SCAN+rVV10": 4.63, "optB88-vdW": 4.18, "RPBE": 5.71}, {"member": "Mo(111)", "rev-vdW-DF2": 3.96, "r²SCAN+rVV10": 4.54, "optB88-vdW": 4.12, "RPBE": 5.67}, {"member": "Mo₃Si(110)", "rev-vdW-DF2": 5.85, "r²SCAN+rVV10": 6.66, "optB88-vdW": 5.84, "RPBE": 7.17}, {"member": "NbSi₂(10-12)", "note": "It moves an atom of the slab by 1.22 Å, so it doesn't simply lie on the face as that was cut.", "rev-vdW-DF2": 5.08, "r²SCAN+rVV10": 5.66, "optB88-vdW": 5.1, "RPBE": 6.65}, {"member": "NiAl(110)", "rev-vdW-DF2": 6.45, "r²SCAN+rVV10": 7.11, "optB88-vdW": 6.41, "RPBE": 7.8}, {"member": "NiSi(111)", "rev-vdW-DF2": 5.33, "r²SCAN+rVV10": 5.95, "optB88-vdW": 5.3, "RPBE": 6.59}, {"member": "Ni₂Al₃(10-11)", "rev-vdW-DF2": 4.84, "r²SCAN+rVV10": 5.46, "optB88-vdW": 4.73, "RPBE": 6.18}, {"member": "Pt(111)", "rev-vdW-DF2": 6.3, "r²SCAN+rVV10": 6.89, "optB88-vdW": 6.36, "RPBE": 7.85}, {"member": "PtSi(011)", "rev-vdW-DF2": 6.05, "r²SCAN+rVV10": 6.65, "optB88-vdW": 5.99, "RPBE": 7.08}, {"member": "RhAl(110)", "rev-vdW-DF2": 6.17, "r²SCAN+rVV10": 6.88, "optB88-vdW": 6.17, "RPBE": 7.54}, {"member": "Ru(10-11)", "rev-vdW-DF2": 4.51, "r²SCAN+rVV10": 5.11, "optB88-vdW": 4.67, "RPBE": 6.36}, {"member": "RuAl(100)", "rev-vdW-DF2": 5.5, "r²SCAN+rVV10": 6.35, "optB88-vdW": 5.41, "RPBE": 6.84}, {"member": "ScSi(010)", "rev-vdW-DF2": 5.3, "r²SCAN+rVV10": 6.02, "optB88-vdW": 5.22, "RPBE": 6.79}, {"member": "TaSi₂(10-12)", "note": "It moves an atom of the slab by 1.06 Å, so it doesn't simply lie on the face as that was cut.", "rev-vdW-DF2": 5.38, "r²SCAN+rVV10": 5.97, "optB88-vdW": 5.4, "RPBE": 6.96}, {"member": "Ti₅Si₃(0001)", "note": "It has no spin in r²SCAN+rVV10, which would make the slab a stronger magnet. Its energy includes rev-vdW-DF2's change with spin less the clean slab's, of -0.01 eV. It had the program's warning on its electronic state: unconfirmed state.", "rev-vdW-DF2": 3.87, "r²SCAN+rVV10": 4.6, "optB88-vdW": 3.97, "RPBE": 5.67}, {"member": "ZrSi₂(021)", "rev-vdW-DF2": 5.29, "r²SCAN+rVV10": 6.07, "optB88-vdW": 5.27, "RPBE": 6.75}, {"member": "tetragonal MoSi₂(110)", "rev-vdW-DF2": 4.7, "r²SCAN+rVV10": 5.39, "optB88-vdW": 4.77, "RPBE": 6.39}, {"member": "β-Mo₂N(001)", "rev-vdW-DF2": 4.53, "r²SCAN+rVV10": 5.19, "optB88-vdW": 4.54, "RPBE": 6.26}, {"member": "γ-TiAl(110)", "rev-vdW-DF2": 5.31, "r²SCAN+rVV10": 6.14, "optB88-vdW": 5.29, "RPBE": 6.89}, {"member": "δ-Ni₂Si(100)", "rev-vdW-DF2": 5.88, "r²SCAN+rVV10": 6.5, "optB88-vdW": 5.94, "RPBE": 7.43}, {"member": "η₂-CuAl(001)", "rev-vdW-DF2": 5.67, "r²SCAN+rVV10": 6.45, "optB88-vdW": 5.54, "RPBE": 7.06}, {"member": "θ-CuAl₂(001)", "note": "It moves an atom of the slab by 0.79 Å, so it doesn't simply lie on the face as that was cut.", "rev-vdW-DF2": 5.5, "r²SCAN+rVV10": 6.25, "optB88-vdW": 5.34, "RPBE": 6.76}, {"member": "θ-CuAl₂(101)", "rev-vdW-DF2": 6.24, "r²SCAN+rVV10": 6.92, "optB88-vdW": 6.16, "RPBE": 7.57}], "agreement": {"margin": 0.05, "all methods but RPBE": {"on_each_member's_sign": {"agree": 36, "disagree": 0}, "on_each_pair's_order": {"agree": 563, "disagree": 17, "too_close_to_tell": 50}}, "all methods": {"on_each_member's_sign": {"agree": 36, "disagree": 0}, "on_each_pair's_order": {"agree": 538, "disagree": 34, "too_close_to_tell": 58}}, "r²SCAN+rVV10 against rev-vdW-DF2": {"on_each_member's_sign": {"agree": 36, "disagree": 0}, "on_each_pair's_order": {"agree": 578, "disagree": 5, "too_close_to_tell": 47}, "mean_difference": 0.692, "mean_absolute_difference_as_percent_of_the_mean_size": 12.8, "mean_absolute_difference_in_changes_between_members_as_percent_of_their_mean_size": 12.6}, "optB88-vdW against rev-vdW-DF2": {"on_each_member's_sign": {"agree": 36, "disagree": 0}, "on_each_pair's_order": {"agree": 585, "disagree": 3, "too_close_to_tell": 42}, "mean_difference": -0.000556, "mean_absolute_difference_as_percent_of_the_mean_size": 1.2, "mean_absolute_difference_in_changes_between_members_as_percent_of_their_mean_size": 11.2}, "RPBE against rev-vdW-DF2": {"on_each_member's_sign": {"agree": 36, "disagree": 0}, "on_each_pair's_order": {"agree": 560, "disagree": 19, "too_close_to_tell": 51}, "mean_difference": 1.5, "mean_absolute_difference_as_percent_of_the_mean_size": 27.6, "mean_absolute_difference_in_changes_between_members_as_percent_of_their_mean_size": 24.4}}}]}